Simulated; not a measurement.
{"material": "HfSi₂ on β-Ga₂O₃(100)", "family": "contacts to zinc oxide and gallium oxide", "design": {"semiconductor": "beta-Ga2O3", "face": "(100)", "contact": "HfSi2"}, "name": "HfSi₂ on β-Ga₂O₃(100)", "semiconductor": "beta-Ga2O3", "semiconductor_face": "(100)", "contact": "HfSi2", "contact_structure": "C49", "contact_space_group": "Cmcm", "spin": "none, so any magnetic order is left out", "terminating_element": null, "segregated_element": null, "method": "Periodic cells of alternating semiconductor and contact, each with two interfaces and its own orientation of the contact, which takes the strain. The learned potential PET-MAD chose each cell's endings and arrangement. The DFT code then relaxed all but the semiconductor's middle in r²SCAN (PAW, 480 eV). A barrier joins r²SCAN's Fermi level to the bulk's HSE06 band edges through the electrostatic potential in that middle. It and the interface energy are means of the cell's two interfaces. The interface energy is against the bulk semiconductor and the strained contact, whose strain energy is the learned potential's, at the chemical potentials given, which are in the middle of any range that is left free, and against the pure element for any added atoms. That with no reservoir has each cell at the potentials that favour it least, of those that the two crystals allow. A relaxation has settled once its forces are under 0.12 eV/Å and the next step promises under 0.03 eV, or once they are under 0.35 eV/Å and two steps have gained under 0.03 eV.", "check_against_measurements": {"summary": "This method failed its comparison with measurements on such contacts. Against published electron barriers of 28 contacts on ZnO and β-Ga₂O₃, it was 0.57 eV off (root mean square), and 0.28 eV too low on average. The difference between two contacts was 0.75 eV off, which is worse than the 0.25 eV of predicting none, as it makes barriers vary with the metal far more than measured ones do. Compounds and interface energies are unchecked. That comparison came before the search was made to favour stoichiometric faces, and a rerun of most of its cases was still worse than predicting none. The calculated gaps of ZnO and β-Ga₂O₃ are only 2.50 and 4.19 eV, against a measured 3.35 (as quoted in Allen's thesis, University of Canterbury, 2008) and 4.88 (as quoted by Mock et al., Physical Review B 96, 245205, 2017), so hole barriers are probably too low. So these values are this method's, and aren't known to be a real contact's.", "properties": {}}, "notes": ["every interface is clean and at 0 K; the search lets the outer 3 to 4 Å of each crystal mix, which for a reactive metal can take up most or all of the contact, as that may be only 11 Å thick", "the search is short and can miss the lowest arrangement, and the barriers have no image lowering or band bending", "the k-mesh is shifted to leave out the zone's centre, so states at a band's very edge aren't sampled; a negative barrier means that the Fermi level lies in the band, and its size is rough", "in choosing the cells, any more or less O than a stoichiometric face has was priced at whichever end of the semiconductor's range of chemical potentials favours it least"], "caution": "Some of these results are doubtful; see the notes after them.", "electron_barrier_eV": -0.02, "hole_barrier_eV": 4.2, "hse06_band_gap_eV": 4.19, "interface_energy_J_per_m2": -0.46, "interface_energy_with_no_reservoir_J_per_m2": 0.95, "values_are": "means over the cells", "cells_without_a_result": 0, "barrier_standard_error_eV": 0.19, "barrier_standard_error_is": "from the 0.27 eV by which such a contact's cells usually scatter", "chemical_potentials_against_the_elements_eV": {"Ga": -2.61, "O": -1.74, "Hf": -0.84, "Si": -0.42}, "cells": [{"contact_face": "(010)", "contact_strains_percent": [5.5, 0.5], "area_angstrom2": 70.6, "formula": "Ga69Hf27O107Si40", "electron_barrier_eV": 0.15, "hole_barrier_eV": 4.04, "interface_energy_J_per_m2": -0.49, "k_mesh": [4, 4, 1], "largest_force_eV_per_angstrom": 0.077, "relaxation_settled": true, "thickest_mixed_layer_angstrom": 1.2, "contact_atoms": 67, "contact_atoms_over_3.6_angstrom_from_the_semiconductors": 40, "structure_from_the_learned_potential": {"lattice_angstrom": [[6.077, 5.808, 0.0], [-6.077, 5.808, 0.0], [5.447, 0.131, 43.08]], "species": ["Si", "Si", "Si", "Si", "Si", "Si", "Si", "Si", "Si", "Si", "Ga", "Hf", "Ga", "Ga", "Hf", "Hf", "Hf", "Hf", "O", "O", "O", "O", "O", "O", "O", "O", "O", "O", "O", "O", "O", "O", "Ga", "Ga", "Ga", "Ga", "Ga", "Ga", "Ga", "Ga", "O", "O", "O", "O", "O", "O", "O", "O", "Ga", "Ga", "Ga", "Ga", "Ga", "Ga", "Ga", "Ga", "O", "O", "O", "O", "O", "O", "O", "O", "O", "O", "O", "O", "O", "O", "O", "O", "Ga", "Ga", "Ga", "Ga", "Ga", "Ga", "Ga", "Ga", "O", "O", "O", "O", "O", "O", "O", "O", "Ga", "Ga", "Ga", "Ga", "Ga", "Ga", "Ga", "Ga", "O", "O", "O", "O", "O", "O", "O", "O", "O", "O", "O", "O", "O", "O", "O", "O", "Ga", "Ga", "Ga", "Ga", "Ga", "Ga", "Ga", "Ga", "O", "O", "O", "O", "O", "O", "O", "O", "Ga", "Ga", "Ga", "Ga", "Ga", "Ga", "Ga", "Ga", "O", "O", "O", "O", "O", "O", "O", "O", "O", "O", "O", "O", "O", "O", "O", "O", "Ga", "Ga", "Ga", "Ga", "Ga", "Ga", "Ga", "Ga", "O", "O", "O", "O", "O", "O", "O", "O", "Ga", "Ga", "Ga", "Ga", "Ga", "Ga", "Ga", "O", "Ga", "O", "O", "O", "O", "O", "O", "O", "O", "O", "O", "Hf", "Hf", "Ga", "O", "Ga", "O", "Hf", "Hf", "Hf", "Hf", "Hf", "Si", "Si", "Si", "Si", "Si", "Si", "Si", "Si", "Si", "Si", "Hf", "Hf", "Hf", "Hf", "Hf", "Si", "Si", "Si", "Si", "Si", "Si", "Si", "Si", "Si", "Si", "Hf", "Hf", "Hf", "Hf", "Hf", "Si", "Si", "Si", "Si", "Si", "Si", "Si", "Si", "Si", "Si", "Hf", "Hf", "Hf", "Hf", "Hf"], "cartesian_positions_angstrom": [[1.917, 5.711, -16.035], [-4.282, 5.495, -16.047], [3.387, 3.397, -15.997], [-0.411, 10.18, -15.916], [0.82, 8.024, -15.944], [-0.714, 4.52, -15.803], [4.225, 6.754, -15.847], [-1.47, 6.839, -15.892], [0.554, 1.869, -15.789], [-2.908, 3.369, -15.82], [-3.288, 7.15, -14.32], [1.375, 3.768, -14.242], [0.189, 6.885, -13.788], [2.585, 6.153, -13.662], [1.484, 9.995, -13.541], [-1.641, 10.0, -13.409], [-1.084, 1.532, -13.28], [-1.509, 4.769, -12.997], [-0.085, 11.444, -13.067], [-3.263, 5.736, -13.038], [2.914, 2.83, -12.944], [-0.048, 8.735, -12.869], [-2.806, 3.11, -12.8], [-0.043, 3.231, -12.771], [-1.605, 10.046, -11.165], [1.497, 10.008, -11.136], [-1.468, 1.606, -11.11], [-1.402, 4.421, -10.976], [1.508, 7.381, -10.975], [1.463, 1.617, -10.946], [-1.54, 7.416, -10.96], [1.566, 4.225, -10.898], [2.98, 2.826, -10.868], [2.966, 8.625, -10.855], [-0.021, 8.624, -10.859], [0.113, 2.986, -10.724], [-4.575, 5.788, -10.109], [4.564, 5.782, -10.083], [1.541, 5.81, -9.983], [-1.526, 5.938, -9.865], [-0.01, -0.015, -9.062], [-3.104, 5.81, -9.0], [3.093, 5.898, -9.017], [0.03, 5.882, -8.945], [-3.026, 2.926, -8.966], [-0.008, 8.74, -8.948], [3.055, 2.892, -8.918], [-0.02, 2.9, -8.863], [1.516, 8.732, -7.886], [1.542, 2.92, -7.851], [-1.514, 8.741, -7.852], [-1.545, 2.928, -7.831], [0.0, 11.55, -7.057], [3.052, 5.752, -7.04], [-3.062, 5.743, -7.029], [0.01, 5.741, -7.012], [1.539, 4.542, -7.014], [-4.568, 4.521, -7.004], [-1.534, 4.55, -7.007], [4.564, 4.54, -6.996], [1.537, 7.159, -6.91], [-4.567, 7.138, -6.903], [-1.521, 7.146, -6.908], [4.556, 7.146, -6.9], [-3.039, 5.961, -5.067], [0.001, 0.152, -5.074], [0.004, 5.96, -5.068], [3.035, 5.961, -5.068], [-3.038, 8.578, -4.931], [0.0, 2.77, -4.931], [0.0, 8.578, -4.931], [3.038, 8.578, -4.931], [-1.519, 7.369, -4.864], [1.519, 1.561, -4.864], [1.519, 7.369, -4.864], [-1.519, 1.561, -4.864], [-3.038, 4.38, -4.054], [0.0, 10.188, -4.054], [0.0, 4.38, -4.054], [3.038, 4.38, -4.054], [-1.519, 4.423, -3.02], [-4.557, 4.423, -3.02], [1.519, 4.423, -3.02], [4.557, 4.423, -3.02], [-1.519, 7.234, -2.931], [-4.557, 7.234, -2.931], [1.519, 7.234, -2.931], [4.557, 7.234, -2.931], [0.0, 7.276, -1.897], [-3.038, 7.276, -1.897], [3.038, 7.276, -1.897], [0.0, 1.469, -1.897], [-1.519, 4.288, -1.087], [1.519, 10.096, -1.087], [1.519, 4.288, -1.087], [-1.519, 10.096, -1.087], [0.0, 3.079, -1.02], [-3.038, 3.079, -1.02], [3.038, 3.079, -1.02], [0.0, 8.886, -1.02], [0.0, 5.69, -0.913], [-3.038, 5.69, -0.913], [3.038, 5.69, -0.913], [0.0, 11.498, -0.913], [-1.519, 4.504, 0.913], [-4.557, 4.504, 0.913], [1.519, 4.504, 0.913], [4.557, 4.504, 0.913], [-1.519, 7.116, 1.02], [-4.557, 7.116, 1.02], [1.519, 7.116, 1.02], [4.557, 7.116, 1.02], [0.0, 5.907, 1.087], [-3.038, 5.907, 1.087], [3.038, 5.907, 1.087], [0.0, 0.099, 1.087], [-1.519, 2.918, 1.897], [1.519, 8.726, 1.897], [1.519, 2.918, 1.897], [-1.519, 8.726, 1.897], [0.0, 2.961, 2.931], [-3.038, 2.961, 2.931], [3.038, 2.961, 2.931], [0.0, 8.769, 2.931], [0.0, 5.772, 3.02], [-3.038, 5.772, 3.02], [3.038, 5.772, 3.02], [0.0, 11.58, 3.02], [1.519, 5.814, 4.054], [-1.519, 5.814, 4.054], [4.557, 5.814, 4.054], [-4.557, 5.814, 4.054], [0.0, 2.826, 4.864], [3.038, 8.634, 4.864], [-3.038, 8.634, 4.864], [0.0, 8.634, 4.864], [1.519, 1.616, 4.931], [-1.519, 1.616, 4.931], [-1.519, 7.424, 4.931], [1.519, 7.424, 4.931], [1.516, 4.238, 5.073], [-1.52, 4.236, 5.072], [-1.514, 10.044, 5.071], [1.519, 10.043, 5.077], [3.043, 3.059, 6.896], [-0.02, 3.052, 6.902], [-3.035, 3.035, 6.911], [0.014, 8.843, 6.921], [-3.031, 5.64, 7.018], [0.004, 11.451, 7.034], [-0.014, 5.674, 7.026], [3.034, 5.654, 7.046], [1.499, 4.467, 7.022], [4.562, 4.446, 7.024], [-4.55, 4.434, 7.046], [-1.518, 4.443, 7.048], [-3.014, 7.269, 7.823], [-0.028, 1.464, 7.853], [3.044, 7.276, 7.888], [0.002, 7.274, 7.909], [1.526, 1.516, 8.846], [-1.533, 7.315, 8.95], [4.55, 7.278, 8.966], [1.536, 7.267, 8.982], [1.46, 4.364, 8.983], [-1.504, 10.124, 8.991], [1.56, 10.093, 9.026], [-1.525, 4.324, 9.041], [3.011, 4.328, 9.899], [0.019, 10.17, 10.004], [-0.012, 4.292, 10.057], [-3.025, 4.436, 10.07], [-4.563, 7.266, 10.729], [-1.645, 7.453, 10.874], [1.531, 7.387, 10.872], [0.063, 0.138, 10.944], [-1.403, 1.404, 10.901], [0.01, 8.573, 10.992], [-3.068, 6.055, 10.984], [-3.132, 8.67, 11.032], [0.036, 2.706, 11.024], [3.042, 5.863, 11.012], [-0.066, 5.917, 11.053], [3.102, 8.604, 11.128], [-1.607, 7.45, 12.979], [1.576, 6.904, 12.976], [4.423, 7.023, 12.998], [2.99, 5.34, 13.06], [-0.318, 5.928, 13.122], [-2.307, 3.263, 13.106], [1.163, 4.364, 13.188], [0.461, 9.769, 13.399], [-4.874, 5.767, 13.714], [-1.66, 8.531, 14.809], [-0.49, 0.554, 14.838], [-3.246, 5.133, 14.965], [1.794, 7.588, 15.064], [0.804, 3.975, 15.177], [3.174, 5.209, 15.692], [-0.535, 6.226, 15.749], [-4.116, 7.546, 15.78], [-1.759, 2.864, 15.776], [0.573, 9.769, 15.97], [-2.342, 6.89, 17.217], [1.319, 5.763, 17.255], [0.056, 2.233, 17.259], [-3.577, 3.431, 17.284], [-1.208, 10.415, 17.319], [-4.796, 5.758, 17.991], [3.712, 6.924, 17.997], [-1.155, 4.575, 17.998], [0.03, 8.05, 18.002], [2.516, 3.411, 18.005], [-1.766, 8.649, 20.062], [-0.547, 0.514, 20.057], [0.675, 4.002, 20.046], [1.884, 7.496, 20.047], [-2.975, 5.166, 20.056], [-0.546, 6.321, 20.09], [0.672, 9.81, 20.076], [-4.18, 7.486, 20.085], [3.101, 5.17, 20.088], [-1.748, 2.843, 20.088], [-2.371, 6.907, 22.149], [-1.14, 10.388, 22.14], [0.078, 2.249, 22.137], [1.281, 5.759, 22.136], [-3.595, 3.412, 22.144], [0.064, 8.073, 22.882], [-4.795, 5.722, 22.883], [2.502, 3.438, 22.846], [3.718, 6.902, 22.864], [-1.156, 4.581, 22.845], [-1.754, 8.658, 24.378], [-0.524, 0.487, 24.372], [0.686, 4.026, 24.329], [1.888, 7.492, 24.384], [-2.997, 5.126, 24.377], [0.614, 9.754, 25.247], [-4.161, 7.524, 25.092], [3.122, 5.175, 25.106], [-1.702, 2.83, 25.057], [-0.59, 6.312, 25.088]]}, "structure_relaxed_in_r2scan": {"lattice_angstrom": [[6.077, 5.808, 0.0], [-6.077, 5.808, 0.0], [5.47, 0.239, 43.097]], "species": ["Si", "Si", "Si", "Si", "Si", "Si", "Si", "Si", "Si", "Si", "Ga", "Hf", "Ga", "Ga", "Hf", "Hf", "Hf", "Hf", "O", "O", "O", "O", "O", "O", "O", "O", "O", "O", "O", "O", "O", "O", "Ga", "Ga", "Ga", "Ga", "Ga", "Ga", "Ga", "Ga", "O", "O", "O", "O", "O", "O", "O", "O", "Ga", "Ga", "Ga", "Ga", "Ga", "Ga", "Ga", "Ga", "O", "O", "O", "O", "O", "O", "O", "O", "O", "O", "O", "O", "O", "O", "O", "O", "Ga", "Ga", "Ga", "Ga", "Ga", "Ga", "Ga", "Ga", "O", "O", "O", "O", "O", "O", "O", "O", "Ga", "Ga", "Ga", "Ga", "Ga", "Ga", "Ga", "Ga", "O", "O", "O", "O", "O", "O", "O", "O", "O", "O", "O", "O", "O", "O", "O", "O", "Ga", "Ga", "Ga", "Ga", "Ga", "Ga", "Ga", "Ga", "O", "O", "O", "O", "O", "O", "O", "O", "Ga", "Ga", "Ga", "Ga", "Ga", "Ga", "Ga", "Ga", "O", "O", "O", "O", "O", "O", "O", "O", "O", "O", "O", "O", "O", "O", "O", "O", "Ga", "Ga", "Ga", "Ga", "Ga", "Ga", "Ga", "Ga", "O", "O", "O", "O", "O", "O", "O", "O", "Ga", "Ga", "Ga", "Ga", "Ga", "Ga", "Ga", "O", "Ga", "O", "O", "O", "O", "O", "O", "O", "O", "O", "O", "Hf", "Hf", "Ga", "O", "Ga", "O", "Hf", "Hf", "Hf", "Hf", "Hf", "Si", "Si", "Si", "Si", "Si", "Si", "Si", "Si", "Si", "Si", "Hf", "Hf", "Hf", "Hf", "Hf", "Si", "Si", "Si", "Si", "Si", "Si", "Si", "Si", "Si", "Si", "Hf", "Hf", "Hf", "Hf", "Hf", "Si", "Si", "Si", "Si", "Si", "Si", "Si", "Si", "Si", "Si", "Hf", "Hf", "Hf", "Hf", "Hf"], "cartesian_positions_angstrom": [[1.882, 5.621, -16.004], [-4.246, 5.406, -16.026], [3.389, 3.292, -15.962], [-0.382, 10.096, -15.881], [0.791, 7.932, -15.922], [-0.722, 4.379, -15.789], [4.191, 6.665, -15.846], [-1.433, 6.69, -15.812], [0.511, 1.79, -15.768], [-2.933, 3.252, -15.791], [-3.316, 7.101, -14.316], [1.405, 3.695, -14.216], [0.256, 6.942, -13.658], [2.562, 6.143, -13.655], [1.492, 10.004, -13.534], [-1.657, 10.006, -13.391], [-1.091, 1.561, -13.377], [-1.494, 4.794, -13.069], [-0.129, 11.463, -13.09], [-3.272, 5.727, -12.991], [2.939, 2.836, -12.864], [-0.053, 8.746, -12.826], [-2.804, 3.135, -12.78], [-0.048, 3.237, -12.742], [-1.586, 10.073, -11.112], [1.488, 10.023, -11.076], [-1.464, 1.643, -11.071], [-1.409, 4.442, -10.981], [1.51, 7.422, -10.897], [1.462, 1.637, -10.88], [-1.536, 7.465, -10.877], [1.562, 4.228, -10.825], [2.978, 2.844, -10.865], [2.988, 8.656, -10.869], [-0.021, 8.666, -10.83], [0.089, 2.996, -10.747], [-4.575, 5.805, -10.084], [4.565, 5.827, -10.086], [1.539, 5.83, -9.967], [-1.522, 5.937, -9.882], [-0.016, 0.004, -9.022], [-3.092, 5.82, -8.969], [3.096, 5.902, -8.984], [0.023, 5.888, -8.914], [-3.021, 2.944, -8.94], [-0.006, 8.761, -8.898], [3.055, 2.91, -8.88], [-0.027, 2.922, -8.848], [1.526, 8.743, -7.882], [1.532, 2.932, -7.86], [-1.516, 8.752, -7.841], [-1.543, 2.94, -7.829], [0.0, 11.552, -7.062], [3.052, 5.752, -7.043], [-3.058, 5.749, -7.032], [0.008, 5.741, -7.011], [1.536, 4.542, -6.971], [-4.563, 4.528, -6.966], [-1.534, 4.547, -6.952], [4.564, 4.544, -6.946], [1.538, 7.167, -6.878], [-4.568, 7.148, -6.877], [-1.521, 7.153, -6.87], [4.556, 7.156, -6.869], [-3.041, 5.97, -5.037], [0.002, 0.16, -5.042], [0.005, 5.969, -5.038], [3.035, 5.97, -5.037], [-3.038, 8.578, -4.931], [0.0, 2.77, -4.931], [0.0, 8.578, -4.931], [3.038, 8.578, -4.931], [-1.519, 7.369, -4.864], [1.519, 1.561, -4.864], [1.519, 7.369, -4.864], [-1.519, 1.561, -4.864], [-3.038, 4.38, -4.054], [0.0, 10.188, -4.054], [0.0, 4.38, -4.054], [3.038, 4.38, -4.054], [-1.519, 4.423, -3.02], [-4.557, 4.423, -3.02], [1.519, 4.423, -3.02], [4.557, 4.423, -3.02], [-1.519, 7.234, -2.931], [-4.557, 7.234, -2.931], [1.519, 7.234, -2.931], [4.557, 7.234, -2.931], [0.0, 7.276, -1.897], [-3.038, 7.276, -1.897], [3.038, 7.276, -1.897], [0.0, 1.469, -1.897], [-1.519, 4.288, -1.087], [1.519, 10.096, -1.087], [1.519, 4.288, -1.087], [-1.519, 10.096, -1.087], [0.0, 3.079, -1.02], [-3.038, 3.079, -1.02], [3.038, 3.079, -1.02], [0.0, 8.886, -1.02], [0.0, 5.69, -0.913], [-3.038, 5.69, -0.913], [3.038, 5.69, -0.913], [0.0, 11.498, -0.913], [-1.519, 4.504, 0.913], [-4.557, 4.504, 0.913], [1.519, 4.504, 0.913], [4.557, 4.504, 0.913], [-1.519, 7.116, 1.02], [-4.557, 7.116, 1.02], [1.519, 7.116, 1.02], [4.557, 7.116, 1.02], [0.0, 5.907, 1.087], [-3.038, 5.907, 1.087], [3.038, 5.907, 1.087], [0.0, 0.099, 1.087], [-1.519, 2.918, 1.897], [1.519, 8.726, 1.897], [1.519, 2.918, 1.897], [-1.519, 8.726, 1.897], [0.0, 2.961, 2.931], [-3.038, 2.961, 2.931], [3.038, 2.961, 2.931], [0.0, 8.769, 2.931], [0.0, 5.772, 3.02], [-3.038, 5.772, 3.02], [3.038, 5.772, 3.02], [0.0, 11.58, 3.02], [1.519, 5.814, 4.054], [-1.519, 5.814, 4.054], [4.557, 5.814, 4.054], [-4.557, 5.814, 4.054], [0.0, 2.826, 4.864], [3.038, 8.634, 4.864], [-3.038, 8.634, 4.864], [0.0, 8.634, 4.864], [1.519, 1.616, 4.931], [-1.519, 1.616, 4.931], [-1.519, 7.424, 4.931], [1.519, 7.424, 4.931], [1.513, 4.231, 5.04], [-1.521, 4.227, 5.038], [-1.517, 10.035, 5.036], [1.516, 10.034, 5.041], [3.038, 3.059, 6.859], [-0.024, 3.053, 6.866], [-3.038, 3.036, 6.877], [0.009, 8.845, 6.884], [-3.033, 5.648, 6.949], [-0.002, 11.461, 6.967], [-0.019, 5.681, 6.975], [3.028, 5.664, 6.981], [1.495, 4.472, 7.021], [4.556, 4.452, 7.017], [-4.552, 4.442, 7.043], [-1.522, 4.448, 7.052], [-3.019, 7.261, 7.812], [-0.036, 1.458, 7.842], [3.035, 7.269, 7.881], [-0.007, 7.27, 7.906], [1.52, 1.509, 8.805], [-1.545, 7.312, 8.912], [4.546, 7.272, 8.927], [1.528, 7.261, 8.941], [1.455, 4.369, 8.953], [-1.516, 10.146, 8.947], [1.56, 10.119, 8.981], [-1.528, 4.336, 9.006], [3.007, 4.33, 9.892], [0.015, 10.167, 9.972], [-0.02, 4.312, 10.053], [-3.028, 4.414, 10.07], [-4.566, 7.267, 10.707], [-1.647, 7.432, 10.892], [1.523, 7.375, 10.872], [0.063, 0.144, 10.881], [-1.412, 1.404, 10.905], [-0.008, 8.554, 10.888], [-3.078, 6.055, 10.922], [-3.142, 8.648, 10.964], [0.035, 2.703, 10.955], [3.035, 5.862, 10.976], [-0.082, 5.934, 11.018], [3.083, 8.583, 11.049], [-1.584, 7.478, 12.925], [1.573, 6.967, 12.928], [4.454, 7.058, 12.91], [2.952, 5.368, 13.063], [-0.28, 5.945, 13.141], [-2.288, 3.164, 13.165], [1.145, 4.395, 13.148], [0.428, 9.837, 13.293], [-4.819, 5.759, 13.696], [-1.677, 8.514, 14.768], [-0.469, 0.554, 14.831], [-3.172, 5.118, 14.94], [1.806, 7.509, 15.113], [0.824, 3.997, 15.186], [3.202, 5.198, 15.666], [-0.543, 6.223, 15.76], [-4.118, 7.548, 15.735], [-1.725, 2.838, 15.759], [0.599, 9.763, 15.894], [-2.333, 6.887, 17.186], [1.346, 5.747, 17.234], [0.088, 2.231, 17.249], [-3.548, 3.415, 17.238], [-1.203, 10.403, 17.242], [-4.776, 5.738, 17.99], [3.732, 6.91, 18.01], [-1.121, 4.578, 18.01], [0.05, 8.05, 18.003], [2.528, 3.406, 18.021], [-1.739, 8.634, 20.067], [-0.528, 0.495, 20.068], [0.688, 3.991, 20.067], [1.897, 7.48, 20.061], [-2.962, 5.159, 20.059], [-0.528, 6.32, 20.107], [0.674, 9.802, 20.089], [-4.177, 7.471, 20.095], [3.113, 5.163, 20.106], [-1.748, 2.834, 20.099], [-2.357, 6.896, 22.171], [-1.135, 10.38, 22.173], [0.072, 2.246, 22.154], [1.293, 5.746, 22.166], [-3.588, 3.41, 22.166], [0.072, 8.068, 22.908], [-4.794, 5.72, 22.902], [2.501, 3.42, 22.866], [3.724, 6.892, 22.887], [-1.151, 4.577, 22.868], [-1.756, 8.646, 24.408], [-0.519, 0.49, 24.408], [0.685, 4.003, 24.363], [1.894, 7.489, 24.428], [-2.985, 5.128, 24.392], [0.636, 9.774, 25.273], [-4.182, 7.491, 25.106], [3.112, 5.152, 25.12], [-1.718, 2.833, 25.085], [-0.568, 6.31, 25.106]]}}, {"contact_face": "(010)", "contact_strains_percent": [5.2, 0.8], "area_angstrom2": 70.6, "formula": "Ga65Hf26O102Si40", "electron_barrier_eV": -0.18, "hole_barrier_eV": 4.37, "interface_energy_J_per_m2": -0.44, "rough_electron_barriers_at_the_semiconductors_upper_and_lower_faces_from_the_field_in_its_middle_eV": [-0.24, -0.12], "k_mesh": [4, 4, 1], "largest_force_eV_per_angstrom": 0.077, "relaxation_settled": true, "thickest_mixed_layer_angstrom": 1.8, "contact_atoms": 66, "contact_atoms_over_3.6_angstrom_from_the_semiconductors": 42, "structure_from_the_learned_potential": {"lattice_angstrom": [[6.077, 5.808, 0.0], [-6.077, 5.808, 0.0], [-2.917, -0.869, 42.274]], "species": ["Si", "Si", "Si", "Si", "Si", "Si", "Si", "Si", "Si", "Si", "Hf", "Hf", "Hf", "Hf", "Hf", "O", "O", "O", "O", "O", "O", "O", "O", "O", "Ga", "Ga", "Ga", "O", "O", "Ga", "O", "O", "O", "O", "O", "O", "Ga", "Ga", "Ga", "Ga", "Ga", "Ga", "Ga", "O", "O", "O", "O", "O", "O", "O", "O", "Ga", "Ga", "Ga", "Ga", "Ga", "Ga", "Ga", "O", "Ga", "O", "O", "O", "O", "O", "O", "O", "O", "O", "O", "O", "O", "O", "O", "O", "Ga", "Ga", "Ga", "Ga", "Ga", "Ga", "Ga", "Ga", "O", "O", "O", "O", "O", "O", "O", "O", "Ga", "Ga", "Ga", "Ga", "Ga", "Ga", "Ga", "Ga", "O", "O", "O", "O", "O", "O", "O", "O", "O", "O", "O", "O", "O", "O", "O", "O", "Ga", "Ga", "Ga", "Ga", "Ga", "Ga", "Ga", "Ga", "O", "O", "O", "O", "O", "O", "O", "O", "Ga", "Ga", "Ga", "Ga", "Ga", "Ga", "Ga", "Ga", "O", "O", "O", "O", "O", "O", "O", "O", "O", "O", "O", "O", "O", "O", "O", "Ga", "Ga", "Ga", "O", "Ga", "Ga", "Ga", "Ga", "Ga", "O", "O", "O", "O", "O", "O", "O", "O", "Ga", "Ga", "Ga", "Ga", "Ga", "Hf", "O", "O", "O", "O", "O", "Ga", "Hf", "Hf", "Hf", "Hf", "Hf", "Si", "Si", "Si", "Si", "Si", "Si", "Si", "Si", "Si", "Si", "Hf", "Hf", "Hf", "Hf", "Hf", "Si", "Si", "Si", "Si", "Si", "Si", "Si", "Si", "Si", "Si", "Hf", "Hf", "Hf", "Hf", "Hf", "Si", "Si", "Si", "Si", "Si", "Si", "Si", "Si", "Si", "Si", "Hf", "Hf", "Hf", "Hf", "Hf"], "cartesian_positions_angstrom": [[2.096, 7.438, -17.036], [-1.611, 8.572, -17.026], [-1.638, 2.771, -17.014], [-4.029, 7.432, -16.991], [0.806, 3.895, -16.988], [-2.82, 5.071, -16.978], [3.277, 5.097, -16.966], [-0.413, 6.211, -16.963], [-0.377, 0.489, -16.953], [0.857, 9.741, -16.855], [0.227, 7.825, -14.884], [-4.593, 5.846, -14.75], [2.547, 3.453, -14.752], [3.981, 6.777, -14.654], [-1.032, 4.392, -14.642], [1.977, 7.222, -14.05], [-1.607, 8.602, -13.967], [-1.437, 2.635, -13.873], [0.891, 4.238, -13.86], [-2.814, 5.218, -13.831], [5.754, 5.697, -13.804], [-3.916, 7.515, -13.745], [-0.457, 6.276, -13.563], [3.264, 5.082, -13.55], [-2.204, 6.878, -13.073], [1.471, 5.771, -12.867], [-0.984, 10.043, -12.764], [1.462, 6.992, -11.314], [-1.95, 7.301, -11.266], [0.394, 8.688, -11.194], [4.112, 4.448, -11.109], [-1.342, 4.311, -11.039], [-1.532, 1.732, -11.026], [1.435, 4.238, -11.074], [-4.239, 4.193, -11.009], [1.442, 1.672, -10.971], [0.013, 2.91, -10.738], [2.911, 2.962, -10.73], [-2.758, 3.131, -10.705], [-1.538, 5.887, -10.062], [-4.55, 5.836, -10.068], [4.475, 5.937, -10.051], [1.479, 5.736, -9.926], [0.054, 8.664, -9.153], [6.042, 5.806, -9.112], [-3.038, 5.869, -9.021], [-0.061, 5.915, -8.998], [3.0, 5.916, -8.969], [3.044, 2.912, -8.884], [-2.985, 2.872, -8.871], [0.01, 2.928, -8.841], [-1.419, 8.73, -7.963], [1.492, 8.721, -7.934], [1.54, 2.926, -7.788], [-1.499, 2.939, -7.761], [-0.001, 11.543, -7.066], [-3.046, 5.749, -7.052], [-0.015, 5.789, -7.021], [-4.575, 4.531, -7.088], [3.048, 5.74, -7.028], [4.584, 4.521, -7.08], [1.509, 4.571, -7.023], [-1.521, 4.565, -6.968], [-1.506, 7.18, -6.935], [1.503, 7.17, -6.918], [-4.558, 7.126, -6.908], [4.571, 7.126, -6.894], [-3.039, 5.96, -5.086], [0.005, 0.143, -5.084], [0.001, 5.966, -5.063], [3.04, 5.955, -5.084], [-3.038, 8.578, -4.931], [0.0, 2.77, -4.931], [0.0, 8.578, -4.931], [3.038, 8.578, -4.931], [-1.519, 7.369, -4.864], [1.519, 1.561, -4.864], [1.519, 7.369, -4.864], [-1.519, 1.561, -4.864], [-3.038, 4.38, -4.054], [0.0, 10.188, -4.054], [0.0, 4.38, -4.054], [3.038, 4.38, -4.054], [-1.519, 4.423, -3.02], [-4.557, 4.423, -3.02], [1.519, 4.423, -3.02], [4.557, 4.423, -3.02], [-1.519, 7.234, -2.931], [-4.557, 7.234, -2.931], [1.519, 7.234, -2.931], [4.557, 7.234, -2.931], [0.0, 7.276, -1.897], [-3.038, 7.276, -1.897], [3.038, 7.276, -1.897], [0.0, 1.469, -1.897], [-1.519, 4.288, -1.087], [1.519, 10.096, -1.087], [1.519, 4.288, -1.087], [-1.519, 10.096, -1.087], [0.0, 3.079, -1.02], [-3.038, 3.079, -1.02], [3.038, 3.079, -1.02], [0.0, 8.886, -1.02], [0.0, 5.69, -0.913], [-3.038, 5.69, -0.913], [3.038, 5.69, -0.913], [0.0, 11.498, -0.913], [-1.519, 4.504, 0.913], [-4.557, 4.504, 0.913], [1.519, 4.504, 0.913], [4.557, 4.504, 0.913], [-1.519, 7.116, 1.02], [-4.557, 7.116, 1.02], [1.519, 7.116, 1.02], [4.557, 7.116, 1.02], [0.0, 5.907, 1.087], [-3.038, 5.907, 1.087], [3.038, 5.907, 1.087], [0.0, 0.099, 1.087], [-1.519, 2.918, 1.897], [1.519, 8.726, 1.897], [1.519, 2.918, 1.897], [-1.519, 8.726, 1.897], [0.0, 2.961, 2.931], [-3.038, 2.961, 2.931], [3.038, 2.961, 2.931], [0.0, 8.769, 2.931], [0.0, 5.772, 3.02], [-3.038, 5.772, 3.02], [3.038, 5.772, 3.02], [0.0, 11.58, 3.02], [1.519, 5.814, 4.054], [-1.519, 5.814, 4.054], [4.557, 5.814, 4.054], [-4.557, 5.814, 4.054], [0.0, 2.826, 4.864], [3.038, 8.634, 4.864], [-3.038, 8.634, 4.864], [0.0, 8.634, 4.864], [1.519, 1.616, 4.931], [-1.519, 1.616, 4.931], [-1.519, 7.424, 4.931], [1.519, 7.424, 4.931], [1.487, 4.243, 5.092], [-1.477, 4.219, 5.085], [-1.51, 10.045, 5.099], [1.503, 10.017, 5.071], [3.019, 3.087, 6.835], [-3.027, 3.02, 6.929], [-0.006, 11.445, 7.001], [0.008, 3.032, 6.988], [-3.027, 5.494, 6.854], [-0.004, 8.823, 6.947], [3.006, 5.611, 7.104], [1.474, 10.185, 7.069], [-1.502, 4.356, 7.1], [4.561, 4.43, 7.105], [-0.016, 5.602, 7.162], [1.495, 4.427, 7.064], [-3.024, 7.165, 7.372], [0.105, 1.408, 7.903], [3.07, 7.272, 7.859], [-0.042, 7.259, 7.945], [-4.321, 7.351, 8.727], [-1.444, 1.371, 8.915], [1.527, 7.236, 8.948], [-1.717, 7.306, 8.742], [-4.556, 4.534, 9.002], [-1.668, 9.938, 9.09], [1.573, 4.112, 9.284], [-1.608, 4.412, 9.167], [0.57, 9.616, 10.43], [-3.101, 5.122, 10.04], [4.315, 5.766, 10.135], [1.959, 5.892, 10.237], [-0.135, 4.005, 10.18], [-2.962, 8.475, 9.914], [-0.152, 2.59, 11.269], [-3.143, 6.707, 11.048], [0.443, 5.499, 11.196], [-0.471, 11.056, 11.312], [-3.739, 3.96, 11.354], [-0.532, 7.979, 11.705], [-0.252, 2.46, 13.199], [-1.343, 10.629, 13.195], [-2.667, 7.107, 13.09], [2.128, 9.417, 13.291], [0.816, 5.943, 13.253], [2.228, 3.638, 13.611], [3.361, 7.081, 13.688], [-1.528, 4.773, 13.845], [-5.077, 5.963, 13.92], [-0.256, 8.317, 14.03], [2.771, 5.365, 15.288], [-4.476, 7.757, 15.353], [-2.111, 3.022, 15.387], [-0.917, 6.519, 15.413], [0.348, 10.054, 15.508], [-2.105, 8.876, 16.127], [0.334, 4.215, 16.127], [5.197, 6.547, 16.136], [1.558, 7.684, 16.144], [-3.297, 5.396, 16.147], [2.158, 3.647, 18.193], [3.38, 7.125, 18.191], [-0.273, 8.288, 18.195], [-1.477, 4.799, 18.194], [-5.129, 5.974, 18.195], [-0.259, 2.481, 18.2], [0.946, 5.956, 18.201], [-2.694, 7.134, 18.213], [2.164, 9.445, 18.209], [-1.483, 10.616, 18.205], [-4.517, 7.711, 20.278], [2.77, 5.382, 20.276], [-0.875, 6.544, 20.275], [-2.086, 3.06, 20.273], [0.339, 10.031, 20.267], [0.343, 4.22, 20.972], [1.556, 7.704, 20.962], [-2.093, 8.866, 20.967], [-3.302, 5.385, 20.965], [5.204, 6.547, 20.962], [-0.258, 2.478, 22.528], [0.945, 5.965, 22.523], [-2.699, 7.126, 22.536], [2.166, 9.444, 22.511], [-1.484, 10.616, 22.518], [-1.485, 4.793, 23.212], [-0.271, 8.301, 23.191], [2.178, 3.656, 23.228], [-5.131, 5.949, 23.199], [3.372, 7.124, 23.2]]}, "structure_relaxed_in_r2scan": {"lattice_angstrom": [[6.077, 5.808, 0.0], [-6.077, 5.808, 0.0], [-2.922, -0.914, 42.329]], "species": ["Si", "Si", "Si", "Si", "Si", "Si", "Si", "Si", "Si", "Si", "Hf", "Hf", "Hf", "Hf", "Hf", "O", "O", "O", "O", "O", "O", "O", "O", "O", "Ga", "Ga", "Ga", "O", "O", "Ga", "O", "O", "O", "O", "O", "O", "Ga", "Ga", "Ga", "Ga", "Ga", "Ga", "Ga", "O", "O", "O", "O", "O", "O", "O", "O", "Ga", "Ga", "Ga", "Ga", "Ga", "Ga", "Ga", "O", "Ga", "O", "O", "O", "O", "O", "O", "O", "O", "O", "O", "O", "O", "O", "O", "O", "Ga", "Ga", "Ga", "Ga", "Ga", "Ga", "Ga", "Ga", "O", "O", "O", "O", "O", "O", "O", "O", "Ga", "Ga", "Ga", "Ga", "Ga", "Ga", "Ga", "Ga", "O", "O", "O", "O", "O", "O", "O", "O", "O", "O", "O", "O", "O", "O", "O", "O", "Ga", "Ga", "Ga", "Ga", "Ga", "Ga", "Ga", "Ga", "O", "O", "O", "O", "O", "O", "O", "O", "Ga", "Ga", "Ga", "Ga", "Ga", "Ga", "Ga", "Ga", "O", "O", "O", "O", "O", "O", "O", "O", "O", "O", "O", "O", "O", "O", "O", "Ga", "Ga", "Ga", "O", "Ga", "Ga", "Ga", "Ga", "Ga", "O", "O", "O", "O", "O", "O", "O", "O", "Ga", "Ga", "Ga", "Ga", "Ga", "Hf", "O", "O", "O", "O", "O", "Ga", "Hf", "Hf", "Hf", "Hf", "Hf", "Si", "Si", "Si", "Si", "Si", "Si", "Si", "Si", "Si", "Si", "Hf", "Hf", "Hf", "Hf", "Hf", "Si", "Si", "Si", "Si", "Si", "Si", "Si", "Si", "Si", "Si", "Hf", "Hf", "Hf", "Hf", "Hf", "Si", "Si", "Si", "Si", "Si", "Si", "Si", "Si", "Si", "Si", "Hf", "Hf", "Hf", "Hf", "Hf"], "cartesian_positions_angstrom": [[2.076, 7.459, -17.042], [-1.631, 8.617, -17.01], [-1.637, 2.778, -16.965], [-4.046, 7.481, -16.984], [0.794, 3.937, -16.983], [-2.808, 5.108, -16.959], [3.282, 5.144, -16.964], [-0.421, 6.224, -16.978], [-0.374, 0.507, -16.949], [0.858, 9.793, -16.86], [0.242, 7.85, -14.953], [-4.548, 5.871, -14.775], [2.55, 3.474, -14.758], [4.034, 6.823, -14.638], [-1.056, 4.378, -14.622], [1.996, 7.276, -14.08], [-1.564, 8.656, -13.959], [-1.434, 2.656, -13.772], [0.892, 4.263, -13.864], [-2.813, 5.218, -13.79], [5.781, 5.736, -13.781], [-3.875, 7.549, -13.716], [-0.448, 6.316, -13.581], [3.272, 5.124, -13.525], [-2.182, 6.898, -13.1], [1.457, 5.841, -12.962], [-1.039, 10.106, -12.811], [1.431, 6.992, -11.338], [-1.954, 7.288, -11.261], [0.372, 8.715, -11.242], [4.15, 4.405, -11.073], [-1.344, 4.288, -10.99], [-1.528, 1.706, -10.974], [1.444, 4.192, -11.008], [-4.252, 4.174, -10.968], [1.435, 1.642, -10.916], [0.015, 2.891, -10.732], [2.908, 2.934, -10.718], [-2.764, 3.101, -10.724], [-1.544, 5.881, -10.062], [-4.554, 5.812, -10.051], [4.473, 5.906, -10.032], [1.468, 5.737, -9.96], [0.045, 8.657, -9.126], [6.039, 5.791, -9.066], [-3.037, 5.863, -8.993], [-0.059, 5.904, -8.983], [2.981, 5.902, -8.958], [3.049, 2.907, -8.858], [-2.984, 2.881, -8.86], [0.011, 2.918, -8.812], [-1.419, 8.727, -7.952], [1.491, 8.718, -7.942], [1.542, 2.926, -7.785], [-1.502, 2.937, -7.763], [-0.002, 11.533, -7.067], [-3.044, 5.741, -7.049], [-0.013, 5.777, -7.027], [-4.571, 4.52, -7.047], [3.041, 5.737, -7.03], [4.574, 4.516, -7.036], [1.51, 4.558, -6.97], [-1.522, 4.556, -6.93], [-1.502, 7.173, -6.897], [1.502, 7.167, -6.888], [-4.559, 7.124, -6.875], [4.567, 7.124, -6.865], [-3.041, 5.966, -5.053], [0.003, 0.15, -5.053], [0.002, 5.973, -5.035], [3.04, 5.962, -5.051], [-3.038, 8.578, -4.931], [0.0, 2.77, -4.931], [0.0, 8.578, -4.931], [3.038, 8.578, -4.931], [-1.519, 7.369, -4.864], [1.519, 1.561, -4.864], [1.519, 7.369, -4.864], [-1.519, 1.561, -4.864], [-3.038, 4.38, -4.054], [0.0, 10.188, -4.054], [0.0, 4.38, -4.054], [3.038, 4.38, -4.054], [-1.519, 4.423, -3.02], [-4.557, 4.423, -3.02], [1.519, 4.423, -3.02], [4.557, 4.423, -3.02], [-1.519, 7.234, -2.931], [-4.557, 7.234, -2.931], [1.519, 7.234, -2.931], [4.557, 7.234, -2.931], [0.0, 7.276, -1.897], [-3.038, 7.276, -1.897], [3.038, 7.276, -1.897], [0.0, 1.469, -1.897], [-1.519, 4.288, -1.087], [1.519, 10.096, -1.087], [1.519, 4.288, -1.087], [-1.519, 10.096, -1.087], [0.0, 3.079, -1.02], [-3.038, 3.079, -1.02], [3.038, 3.079, -1.02], [0.0, 8.886, -1.02], [0.0, 5.69, -0.913], [-3.038, 5.69, -0.913], [3.038, 5.69, -0.913], [0.0, 11.498, -0.913], [-1.519, 4.504, 0.913], [-4.557, 4.504, 0.913], [1.519, 4.504, 0.913], [4.557, 4.504, 0.913], [-1.519, 7.116, 1.02], [-4.557, 7.116, 1.02], [1.519, 7.116, 1.02], [4.557, 7.116, 1.02], [0.0, 5.907, 1.087], [-3.038, 5.907, 1.087], [3.038, 5.907, 1.087], [0.0, 0.099, 1.087], [-1.519, 2.918, 1.897], [1.519, 8.726, 1.897], [1.519, 2.918, 1.897], [-1.519, 8.726, 1.897], [0.0, 2.961, 2.931], [-3.038, 2.961, 2.931], [3.038, 2.961, 2.931], [0.0, 8.769, 2.931], [0.0, 5.772, 3.02], [-3.038, 5.772, 3.02], [3.038, 5.772, 3.02], [0.0, 11.58, 3.02], [1.519, 5.814, 4.054], [-1.519, 5.814, 4.054], [4.557, 5.814, 4.054], [-4.557, 5.814, 4.054], [0.0, 2.826, 4.864], [3.038, 8.634, 4.864], [-3.038, 8.634, 4.864], [0.0, 8.634, 4.864], [1.519, 1.616, 4.931], [-1.519, 1.616, 4.931], [-1.519, 7.424, 4.931], [1.519, 7.424, 4.931], [1.49, 4.236, 5.061], [-1.48, 4.213, 5.05], [-1.504, 10.037, 5.056], [1.503, 10.014, 5.038], [3.029, 3.079, 6.795], [-3.017, 3.026, 6.89], [0.001, 11.451, 6.96], [0.013, 3.038, 6.94], [-3.019, 5.516, 6.788], [0.006, 8.828, 6.913], [3.018, 5.622, 7.028], [1.484, 10.199, 7.071], [-1.494, 4.379, 7.105], [4.565, 4.437, 7.1], [0.002, 5.62, 7.115], [1.513, 4.428, 7.092], [-3.017, 7.166, 7.394], [0.119, 1.414, 7.881], [3.074, 7.271, 7.831], [-0.026, 7.267, 7.942], [-4.323, 7.352, 8.708], [-1.438, 1.385, 8.855], [1.545, 7.243, 8.911], [-1.7, 7.318, 8.718], [-4.538, 4.547, 8.977], [-1.687, 9.969, 9.037], [1.582, 4.13, 9.222], [-1.588, 4.448, 9.123], [0.597, 9.625, 10.444], [-3.08, 5.137, 10.029], [4.322, 5.786, 10.107], [1.998, 5.926, 10.259], [-0.113, 4.035, 10.158], [-2.942, 8.494, 9.92], [-0.194, 2.594, 11.206], [-3.139, 6.726, 11.003], [0.446, 5.531, 11.135], [-0.476, 11.07, 11.268], [-3.704, 3.975, 11.318], [-0.472, 7.956, 11.685], [-0.275, 2.442, 13.137], [-1.368, 10.571, 13.176], [-2.649, 7.12, 13.066], [2.097, 9.38, 13.254], [0.822, 5.941, 13.243], [2.191, 3.636, 13.537], [3.348, 7.041, 13.633], [-1.524, 4.764, 13.834], [-5.098, 5.944, 13.888], [-0.266, 8.294, 14.039], [2.75, 5.355, 15.272], [-4.477, 7.752, 15.335], [-2.14, 2.991, 15.358], [-0.916, 6.509, 15.423], [0.323, 10.041, 15.512], [-2.109, 8.874, 16.143], [0.314, 4.202, 16.133], [5.175, 6.54, 16.143], [1.536, 7.672, 16.168], [-3.304, 5.377, 16.125], [2.152, 3.632, 18.201], [3.358, 7.12, 18.209], [-0.288, 8.275, 18.2], [-1.49, 4.777, 18.198], [-5.143, 5.967, 18.193], [-0.273, 2.467, 18.22], [0.941, 5.944, 18.223], [-2.709, 7.116, 18.22], [2.164, 9.437, 18.23], [-1.515, 10.608, 18.222], [-4.528, 7.695, 20.299], [2.758, 5.372, 20.307], [-0.886, 6.532, 20.298], [-2.1, 3.056, 20.304], [0.327, 10.024, 20.283], [0.332, 4.212, 20.999], [1.544, 7.699, 20.981], [-2.104, 8.855, 21.015], [-3.313, 5.383, 21.006], [5.19, 6.536, 20.991], [-0.274, 2.468, 22.576], [0.936, 5.96, 22.572], [-2.707, 7.116, 22.617], [2.152, 9.433, 22.562], [-1.491, 10.612, 22.582], [-1.493, 4.782, 23.263], [-0.276, 8.298, 23.262], [2.162, 3.645, 23.284], [-5.14, 5.943, 23.259], [3.361, 7.116, 23.265]]}}], "notes_on_the_results": {"notes": ["in cells 1 and 2 one or more of the contact's atoms have at least four O neighbours, as in their oxide, which the mixed layer's thickness can miss; the barrier is that of this reacted interface", "at electron barriers under 0.31 eV the Fermi level is inside r²SCAN's own conduction band, whose electrons may hold the barrier up", "in 1 of its 2 cells the two crystals have mixed, so the interface isn't abrupt: the barrier there is that of the mixed layer found, and not of the contact's own crystal and face, and the interface energy includes the heat of that reaction, as far as this thin cell and short search let it go", "the search could add or remove atoms at the chemical potentials given, as if from a reservoir, and the interface energy includes what that gained; had the two crystals been their only source, with pure elements left over, the same cells would give 0.95 J/m², or less if those elements reacted in turn", "the valence edge is the highest level on the k-mesh, without spin–orbit coupling, so the gap and the hole barrier may be a little over this method's converged values"]}, "run_times": ["structure search with the learned potential PET-MAD, 2 runs (233 to 243 atoms): 1,345 to 1,593 s each on 16 vCPUs (AMD EPYC).", "r²SCAN relaxation, 2 runs (233 to 243 atoms): 343 to 347 s each on 16 vCPUs (AMD EPYC).", "r²SCAN single point (243 atoms): 781 s on 60 vCPUs (AMD EPYC).", "r²SCAN single point (233 atoms): 186 s on 60 vCPUs (AMD EPYC)."]}